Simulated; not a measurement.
{"formula": "MnGa2", "space_group": "P4/mmm", "property": "optical response and colour of a metal", "method": {"name": "r²SCAN", "program": "dft", "known_error": "In our tests on 21 metals, its reflectance near 633 nm missed the measured one by 4 percentage points in the median, but by 19 to 28 in copper, TiN and AuAl₂, and in an earlier test by 38 in VN."}, "notes": ["The spectrum is that of independent particles, without local fields or spin–orbit coupling. The free electrons' damping isn't calculated, but taken as 0.1 eV. The transitions between bands are smeared by 0.1 eV, and their lifetimes, which would smooth peaks and dips, are left out.", "A reflectance is a flat surface's at normal incidence, and the colour is that of its mirror reflection in daylight. They and ε are means over polarisations. The film is free-standing and has that mean ε, and the sunlight is AM1.5G. The sphere is far smaller than the wavelength, and a value for a range is a mean over photon energy.", "These are the figures of the magnetic order that is given, and can change much with that order. The plasma energy and colour can be far off if the moments are false.", "The lowest plasmon is taken as the first energy at which ε₁ rises through zero with an ε₂ under 2, or under 5 if that zero is sharp. The strongest peak of energy loss can lie far higher. Over 8 eV ε₁ often grazes zero, so the plasmon can be many eV wide, and another zero could have counted. Its energy hasn't been tested against measurement.", "The remaining notes are on the crystal's structure and ground state.", "r²SCAN can give a metal moments that are too large, or that the real one lacks, and can choose the wrong order."], "values": {"unscreened_plasma_energy_of_free_electrons_eV": 4.11, "least_unscreened_plasma_energy_over_polarisations_eV": 4.01, "polarisation_of_plasmon_and_onset": "none, as they are those of the mean ε", "lowest_plasmon_eV": 15.1, "interband_onset_eV": null, "reflectance_percent": {"450 nm": 52, "550 nm": 45, "633 nm": 40, "650 nm": 40}, "permittivity_at_633_nm": {"ε1": 12, "ε2": 12}, "interband_ε2": {"0.5 eV": 37, "0.75 eV": 14, "1 eV": 8.5, "1.25 eV": 11, "1.5 eV": 8.6, "2 eV": 12, "3 eV": 18, "5 eV": 12}, "colour_CIELAB": {"L*": 72, "a*": -1, "b*": -7, "C*": 7}, "sunlight_absorbed_by_an_opaque_piece_percent": 52, "daylight_through_a_10_nm_film_percent": 27, "width_of_hyperbolic_range_eV": 0.0, "absorption_of_a_small_sphere_in_water_um2_per_um3": {"400 to 700 nm": 9.8, "700 to 1350 nm": 8.8}, "mean_interband_ε2_from_800_to_2500_nm": 13}, "structure": {"cell": {"a": 4.315, "c": 2.627}, "sites": [["Mn", "1a", 0, 0, 0], ["Ga", "2e", 0, 0.5, 0.5]], "relaxed_in": "r²SCAN", "starting_structure": "a calculated one from the Alexandria database"}, "ground_state": {"method": "r²SCAN", "program": "dft", "energy_above_hull_meV_per_atom": 19, "magnetic_order": "antiferromagnetic"}, "notes_on_the_results": {"notes": ["The free electrons' plasma energy is 4.11 eV (4.2 across c and 4.0 along c). The mean ε₁ first rises through zero at 1.12 eV, but with an ε₂ of 11 that is too damped to count as a plasmon. The lowest zero that is sharp, or has little loss, is the plasmon at 15.10 eV.", "Up to 8 eV, the mean ε₂ of the transitions between bands has local peaks of 22 at 2.6 eV and 16 at 4.7 eV. It is already over 1 at 0.3 eV, the lowest energy that is looked at, so no onset is given. A clear window, in which it stays under 1 just above the plasmon, is looked for only where the plasmon lies under 5 eV.", "At 633 nm, depending on the polarisation, it reflects 41% across c and 38% along c, a contrast of 3 points.", "Between 0.5 and 5 eV, a small sphere of it in water absorbs with its most prominent peak at 1.07 eV, where its cross-section for each volume is 11 μm² per μm³ and ε is −3.3 + 7.4i for the polarisation that absorbs most. By 5 eV that cross-section has risen further, to 43. The sphere's plasmon needs ε₁ near −3.5 and a small ε₂.", "From 3.19 eV to 3.66 eV, ε₁ is negative for one polarisation and positive for another, and that is the widest of several such stretches. But to count as hyperbolic it has to be larger in size than ε₂ in both, and no such range is 0.05 eV wide. Within that stretch it comes nearest at 3.41 eV, where ε is −3.8 + 14i across c and 5.7 + 21i along c."]}, "run_times": {"this_property": ["r²SCAN single point with independent-particle optics (6 atoms, 832 k-points, 40 empty bands, spin-polarised): 11 min on 4 vCPUs (AMD EPYC)."]}}